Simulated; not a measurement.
{"formula": "Na2CrO4", "space_group": "Cmcm", "property": "band gap under pressure", "method": {"name": "r²SCAN, from cells of slightly less and more volume with the shape and atoms relaxed, at 0 K", "program": "dft", "known_error": "In our tests of r²SCAN on nine mostly stiff crystals without moments, the gap's dE/d ln V was on average 1.0 eV from the measured one and its dE/dP 7 meV per GPa, though a soft crystal's error per GPa can be many times that."}, "notes": ["The remaining notes are on the crystal's structure and ground state.", "In a chromate or an alkali metal's vanadate, the gap in r²SCAN can be too wide, as four were by 15 to 23% in our tests."], "caution": "Some of these results are doubtful; see the notes after them.", "values": {"gap_slope_with_pressure_meV_per_GPa": -2.8, "gap_slope_with_log_volume_eV": 0.12, "least_direct_gap_slope_with_log_volume_eV": 0.12, "hydrostatic_bulk_modulus_GPa": 43.7}, "structure": {"cell": {"a": 5.839, "b": 9.152, "c": 7.085}, "sites": [["Na", "4a", 0, 0, 0], ["Na", "4c", 0, 0.3139, 0.25], ["Cr", "4c", 0, 0.6458, 0.25], ["O", "8f", 0, 0.2506, 0.5629], ["O", "8g", 0.2297, 0.5405, 0.25]], "relaxed_in": "r²SCAN", "starting_structure": "a measured one from the Crystallography Open Database"}, "ground_state": {"method": "r²SCAN", "program": "dft", "energy_above_hull_meV_per_atom": 0, "band_gap_eV": 3.12, "magnetic_order": "none"}, "notes_on_the_results": {"notes": ["With 2% less and more volume (steps of 0.02 in ln V), and the shape and atoms relaxed, the pressure changes by +0.92 and −0.83 GPa, which is a bulk modulus of 43.7 GPa. Each 1% of volume changes a by 0.44%, b by 0.39% and c by 0.18%.", "The r²SCAN gap changes by −3 meV when squeezed and by +2 meV when stretched, so dE/d ln V is 0.12 eV and dE/dP is −2.8 meV per GPa.", "The gap stays direct, so the least direct gap has nearly the same slope.", "A slope of under 1 eV in the volume is within the method's error, so even its sign is unsure."]}, "run_times": {"this_property": ["r²SCAN relaxation in a fixed cell, 6 runs (14 atoms, 192 k-points): from 9 s (2 steps) to 18 s (5 steps) on 16 vCPUs (AMD EPYC), summing to 77 s.", "r²SCAN single point with band energies, 3 runs (14 atoms, 48 k-points): from 11 s (bands at 45 k-points) to 11 s (bands at 39 k-points) on 4 vCPUs (AMD EPYC), summing to 33 s.", "Together these used 23 vCPU-minutes."]}}